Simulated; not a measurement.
{"formula": "PdPt5Zn2", "space_group": "Pbam", "property": "optical response and colour of a metal", "method": {"name": "r²SCAN", "program": "dft", "known_error": "In our tests on 21 metals, its reflectance near 633 nm missed the measured one by 4 percentage points in the median, but by 19 to 28 in copper, TiN and AuAl₂, and in an earlier test by 38 in VN."}, "notes": ["The spectrum is that of independent particles, without local fields or spin–orbit coupling. The free electrons' damping isn't calculated, but taken as 0.1 eV. The transitions between bands are smeared by 0.1 eV, and their lifetimes, which would smooth peaks and dips, are left out.", "A reflectance is a flat surface's at normal incidence, and the colour is that of its mirror reflection in daylight. They and ε are means over polarisations. The film is free-standing and has that mean ε, and the sunlight is AM1.5G. The sphere is far smaller than the wavelength, and a value for a range is a mean over photon energy. The dip is the lowest clear local minimum from 390 to 750 nm, and its place is only rough.", "The lowest plasmon is taken as the first energy at which ε₁ rises through zero with an ε₂ under 2, or under 5 if that zero is sharp."], "structure": {"cell": {"a": 5.497, "b": 10.985, "c": 3.905}, "sites": [["Pd", "2a", 0, 0, 0], ["Pt", "2c", 0, 0.5, 0], ["Pt", "4g", 0.0079, 0.2514, 0], ["Pt", "4h", 0.2474, 0.626, 0.5], ["Zn", "4h", 0.2446, 0.8767, 0.5]], "relaxed_in": "r²SCAN", "starting_structure": "a calculated one from the Alexandria database"}, "values": {"unscreened_plasma_energy_of_free_electrons_eV": 5.36, "least_unscreened_plasma_energy_over_polarisations_eV": 5.12, "polarisation_of_plasmon_and_onset": "none, as they are those of the mean ε", "lowest_plasmon_eV": null, "interband_onset_eV": null, "reflectance_percent": {"450 nm": 60, "550 nm": 68, "633 nm": 64, "650 nm": 64}, "permittivity_at_633_nm": {"ε1": -8.0, "ε2": 25}, "dip_in_reflectance": {"wavelength_nm": 650, "reflectance_percent": 64}, "interband_ε2": {"0.5 eV": 61, "0.75 eV": 43, "1 eV": 41, "1.25 eV": 35, "1.5 eV": 28, "2 eV": 25, "3 eV": 13, "5 eV": 4.8}, "plasmonic_quality_−ε1/ε2_at_633_nm": 0.32, "colour_CIELAB": {"L*": 85, "a*": -4, "b*": 5, "C*": 7}, "sunlight_absorbed_by_an_opaque_piece_percent": 30, "daylight_through_a_10_nm_film_percent": 18, "width_of_hyperbolic_range_eV": 0.0, "absorption_of_a_small_sphere_in_water_um2_per_um3": {"400 to 700 nm": 15, "700 to 1350 nm": 3.8}, "mean_interband_ε2_from_800_to_2500_nm": 39}, "ground_state": {"method": "r²SCAN", "program": "dft", "energy_above_hull_meV_per_atom": 12, "magnetic_order": "none"}, "notes_on_the_results": {"notes": ["The free electrons' plasma energy is 5.36 eV (5.6 along a, 5.4 along b and 5.1 along c). The mean ε₁ first rises through zero at 6.50 eV, but with an ε₂ of 4.3 that is too damped to count as a plasmon. With such a loss a zero counts only if its width is under a fifth of its energy, and this one's width is 5.20 eV. The mean ε has no plasmon up to 24 eV.", "Up to 8 eV, the mean ε₂ of the transitions between bands has a local peak of 6.0 at 5.5 eV. It is already over 1 at 0.3 eV, the lowest energy that is looked at, so no onset is given.", "Between 0.5 and 5 eV, a small sphere of it in water absorbs with its most prominent peak at 4.75 eV, where its cross-section for each volume is 95 μm² per μm³ and ε is −2.1 + 4.9i. The sphere's plasmon needs ε₁ near −3.5 and a small ε₂.", "From 5.23 eV to 5.36 eV, ε₁ is negative for one polarisation and positive for another. But to count as hyperbolic it has to be larger in size than ε₂ in both, and no such range is 0.05 eV wide. Within that stretch it comes nearest at 5.28 eV, where ε is 0.09 + 5.4i along a, −0.31 + 5.7i along b and 0.12 + 5.7i along c."]}, "run_times": {"this_property": ["r²SCAN single point with independent-particle optics (16 atoms, 252 k-points, 126-point k-mesh for the optics, 268 bands, k·p interpolation between the k-points): 3.0 min on 4 vCPUs (AMD EPYC)."]}}